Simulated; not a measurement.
{"formula": "Ti2Mn5AlB2", "space_group": "P4/mbm", "property": "orbital make-up of the electronic states", "method": {"name": "r²SCAN, with Löwdin's projections of the states", "program": "our DFT code", "known_error": "In our tests on 61 crystals, our DFT code and VASP agreed within 0.05 eV on a centre and 1 point on a share nine times in ten, but another choice of orbitals often changes a share by 10 to 60% of itself, and typically moves a centre by 0.1 eV, or by 0.3 for an early metal's d and 0.7 for a metal's p."}, "notes": ["Our DFT code projects the states on free atoms' orbitals, made orthogonal by Löwdin's method, and our own script averages over energy, so counts and shares are approximate.", "A shell's centre is the mean energy of the middle 80% of its filled states, over all its element's atoms, and its marks are the means around their 10% and 90% points. Its count includes its share of the bonds, so a formally empty shell has one too.", "Energies are from the Fermi level, and states are counted down to −12 eV, or −17 for Ti 3d, Al 3p and B 2p. A shell may have gaps between its marks, so its centre is a mean and needn't be a level. Weight in a distant band can pull a mark far out, and the centre too.", "Densities of states are of both spins, and are converged to about 5%, except beside narrow peaks and in dips. Those at the Fermi level are averaged over about 0.1 eV, so beside a steep edge they take in its tail.", "The rest of the states lies in shells that aren't named, such as most elements' outer s, or in no orbital, as between the atoms. Most metals' empty p shells aren't projected on, so their neighbours' counts and shares take in part of that weight.", "The remaining notes are on the crystal's structure and ground state.", "r²SCAN can give a metal moments that are too large, or that the real one lacks, and can choose the wrong order."], "caution": "The crystal's structure or ground state is in some doubt; see the notes after the results.", "values": {"filled_shells": {"Ti 3d": {"electrons_per_atom": 2.9, "centre_eV": -1.93, "lower_mark_eV": -4.7, "upper_mark_eV": -0.4}, "Mn 3d": {"electrons_per_atom": 5.8, "centre_eV": -2.33, "lower_mark_eV": -4.4, "upper_mark_eV": -0.7}, "Al 3p": {"electrons_per_atom": 2.6, "centre_eV": -3.27, "lower_mark_eV": -6.5, "upper_mark_eV": -1.2}, "B 2p": {"electrons_per_atom": 2.8, "centre_eV": -3.79, "lower_mark_eV": -5.9, "upper_mark_eV": -1.6}}, "states_at_the_fermi_level_per_eV_per_atom": 0.52, "mean_states_per_eV_per_atom_in_ranges_from_the_fermi_level": {"−1.5 to 0 eV": 0.79, "−0.3 to 0 eV": 0.57, "0 to 0.3 eV": 0.5, "0 to 1.5 eV": 0.73}, "shares_at_the_fermi_level_percent": {"Mn 3d": 63, "Ti 3d": 26, "B 2p": 3, "Al 3p": 1, "the rest": 7}, "states_at_the_fermi_level_per_eV_per_atom_of_its_element": {"Ti 3d": 0.68, "Mn 3d": 0.65, "Al 3p": 0.063, "B 2p": 0.08}}, "structure": {"cell": {"a": 8.679, "c": 3.084}, "sites": [["Ti", "4g", 0.1712, 0.6712, 0], ["Mn", "2c", 0, 0.5, 0.5], ["Mn", "8j", 0.0687, 0.2203, 0.5], ["Al", "2a", 0, 0, 0], ["B", "4g", 0.3798, 0.8798, 0]], "relaxed_in": "r²SCAN", "starting_structure": "a calculated one from the Alexandria database"}, "ground_state": {"method": "r²SCAN", "program": "our DFT code", "energy_above_hull_meV_per_atom": 74, "magnetic_order": "ferrimagnetic", "kind_of_order_is_decided_in_this_method": false}, "notes_on_the_results": {"notes": ["Within 1.5 eV of the Fermi level the density of states, per eV and atom and averaged over about 0.1 eV, is highest (1.21) at −1.35 eV. Within 1.5 eV of the Fermi level it is lowest (0.43) at +0.35 eV.", "The remaining notes are on the crystal's structure and ground state.", "The magnetic order is undecided, since the lowest states are too close to rank with confidence."]}, "run_times": {"this_property": ["Our DFT code, r²SCAN single point with density of states (20 atoms, 192 k-points, 1,344-point k-mesh for the density of states, spin-polarised): 1.9 min on 16 vCPUs (Intel Xeon)."]}}